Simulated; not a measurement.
{"subject": "Diffusion of one W adatom on W(110) with Bi in a quarter of its top layer", "series": ["Adatoms on W(110) with Bi in a quarter of its top layer, in which the adatom changes", "W adatoms on W(110), with a solute in a quarter of its top layer, in which the solute changes"], "substrate": "The cell has Bi₄W₆₀ and one adatom, in 10.95 × 10.95 Å at 109°, and is 22.2 Å high. It was cut from the bcc crystal (a = 3.162 Å in r²SCAN+rVV10), with close-packed rows along x, and its lowest 32 atoms are held. The added element's arrangement is a chosen model, p(2×2), and wasn't compared with others, such as mixed, clustered or misfitted ones. The clean slab was relaxed in each semilocal method, also from one random shake, which found nothing lower by over 0.02 eV. No other reconstruction was tried, whatever the real face does.", "method": {"r²SCAN+rVV10": "Plane-wave PAW in the DFT code, with a cutoff of 450 eV (the middle of a smooth one), 3 × 3 k-points centred on Γ, Gaussian smearing of 0.15 eV extrapolated to zero, and a dipole correction. Spin is collinear, with a free moment. Each site and saddle is converged to 0.03 eV/Å on DFT's own forces, and each saddle's DFT curvature along its path is negative or nearly zero, unless a doubt says otherwise. Forces had an SCF tolerance of 1e-6 eV an atom, which is looser than the default. Each energy had the default, and the program's search for lower electronic states.", "PBEsol": "Converged in the same way at its own lattice constant (-0.2%), with a cutoff of 420 eV. Its points began at r²SCAN+rVV10's, and it had no search of its own for other sites or paths.", "RPBE": "Converged in the same way at its own lattice constant (+1.1%), with a cutoff of 420 eV. Its points began at r²SCAN+rVV10's, and it had no search of its own for other sites or paths.", "search": "The learned potential PET-MAD-S v1.6.0, corrected to this case's 48 r²SCAN+rVV10 points, proposed the structures. From 14 unlike places it found 3 sites and traced 17 paths between sites, and 5 exchanges with one surface atom, of which DFT followed the lowest if it came within about 0.6 eV of the hops. Every energy here is DFT's, but which sites a saddle joins, and the stability of each point in other directions, rest on that corrected potential.", "left_out": "The energies have no zero-point or thermal part, and no spin–orbit coupling. The cell is neutral, and the surface has no defects but those named."}, "known_errors": ["No measurement on a strained, capped, alloyed or partly covered metal was compared. Against 87 measured barriers on flat faces, mostly of metals, r²SCAN+rVV10's median error is 26% (0.08 eV), more often too high than too low, which misses our mark of 20%. Between cases that share an adatom or a substrate and differ by over 0.1 eV, it has the right order in 169 of 186 pairs, with a mean error of 47% of the mean difference. The measurements have errors too, and those of different laboratories sometimes differ severalfold. On the 67 that all three have, the median errors are 25% in r²SCAN+rVV10, 26% in PBEsol and 19% in RPBE.", "Against 26 measured adsorption energies of metal atoms, nearly all on metals, r²SCAN+rVV10's median error is 26% (0.53 eV; always guessing the measured median gives 15%), and it binds too strongly in 21. That misses our mark of 10%.", "A harder search from other starts, begun on another potential, was made for 24 random cases of this sort. It changed none of 31 barriers by over 0.03 eV, and 2 more had a value in only one of the searches. Rearranged structures are only met by chance, and it met one over 0.1 eV below the usual search's lowest in 1 of those cases. In one its lowest site was 1.6 eV (20%) higher.", "In 15 random cases on flat metals, two more layers with a finer k-mesh and more vacuum changed barriers by a mean of 0.01 eV (2% of their mean size) and at most 0.03 eV, and adsorption energies by a mean of 0.04 eV (1% or less of their mean size) and at most 0.14 eV. In 1 case the larger cell gave no barrier. In one more the two cells' lowest sites were unlike structures, 2.8 eV apart.", "In 11 random cases on flat metals, a wider cell changed barriers by a mean of 0.01 eV (3% of their mean size) and at most 0.07 eV, and adsorption energies by a mean of 0.04 eV (1% of their mean size) and at most 0.11 eV. In one more the two cells' lowest sites were unlike structures, 1.1 eV apart."], "meanings": "An adsorption energy is from the clean slab and the free atom, and is negative where the atom binds. A barrier for hopping is the highest saddle on the lowest route that was found from the adatom's lowest site to a copy of it, less that site's energy. A structure counts as rearranged, and not as a site, if an atom of the slab has left its place, or if the adatom lies over 2 Å below where it would touch the slab from above (by covalent radii).", "doubts": ["Some of these results are doubtful; see the notes after them."], "energies_eV": {"adsorption energy": {"r²SCAN+rVV10": -5.587, "PBEsol": -6.448, "RPBE": -5.253}, "adsorption energy in the rearranged structure": {"r²SCAN+rVV10": -9.715}}, "not_found": ["r²SCAN+rVV10 has no barrier for hopping in the easiest direction, as it didn't converge on a saddle at the top of the path.", "The barrier for exchange with a surface atom isn't given in r²SCAN+rVV10, as its path falls into a lower well on the way, on the corrected potential.", "The barrier for exchange with a surface atom isn't given in PBEsol, as its path falls into a lower well on the way, on the corrected potential.", "The barrier for exchange with a surface atom isn't given in RPBE, as its path falls into a lower well on the way, on the corrected potential."], "agreement_between_methods": ["The adsorption energy spans 1.195 eV among these 3 methods, or 21% of their mean size.", "They agree on the sign of each energy that more than one of them gives."], "sites_and_saddles_in_r²SCAN+rVV10": {"lowest site": {"place": "0.2 Å from a threefold site", "nearest_neighbours_A": "1 W at 2.48, 1 W at 2.49, 1 W at 2.55", "height_over_the_clean_slab's_outermost_atom_A": 0.7, "most_displaced_atom_of_the_slab": "Bi, by 0.37 Å", "adatom's_Bader_charge_e": -0.22, "adatom's_Hirshfeld_moment_muB": 0.0, "change_in_the_work_function_eV": -0.32, "atoms_around_the_adatom_A": "W 0.00 0.00 0.00; W 0.46 1.62 -1.83; W -1.38 -0.99 -1.82; W 1.45 -1.03 -1.83; Bi -2.39 1.65 -0.36; Bi 3.29 1.69 -0.70; Bi -0.50 -3.68 -0.72; W -0.47 0.33 -3.98"}, "saddle of the exchange, whose barrier isn't given": {"energy_over_the_lowest_site_eV": 0.71, "nearest_neighbours_A": "1 W at 2.37, 1 W at 2.55, 1 W at 2.57", "height_over_the_clean_slab's_outermost_atom_A": 0.39, "most_displaced_atom_of_the_slab": "Bi, by 0.70 Å", "adatom's_Bader_charge_e": -0.13, "adatom's_Hirshfeld_moment_muB": 0.0, "change_in_the_work_function_eV": -0.17, "adatom's_rough_share_of_the_motion_along_the_path": 0.39, "atoms_around_the_adatom_A": "W 0.00 0.00 0.00; W 1.20 1.38 -1.51; W -1.36 -1.54 -1.51; W 1.41 -1.51 -1.52; Bi -2.64 0.90 0.01; W -0.36 -0.08 -3.62; Bi 3.64 1.64 0.04; W -0.29 3.74 -1.55; Bi -0.42 -4.16 -0.36"}, "other site 1": {"energy_over_the_lowest_site_eV": 0.004, "place": "0.3 Å from a threefold site", "nearest_neighbours_A": "1 W at 2.46, 1 W at 2.50, 1 W at 2.57", "height_over_the_clean_slab's_outermost_atom_A": 0.7, "most_displaced_atom_of_the_slab": "Bi, by 0.53 Å", "adatom's_Bader_charge_e": -0.21, "adatom's_Hirshfeld_moment_muB": 0.0, "change_in_the_work_function_eV": -0.34, "atoms_around_the_adatom_A": "W 0.00 0.00 0.00; W -0.45 -1.56 -1.85; W 1.37 1.04 -1.81; W -1.46 1.08 -1.82; Bi 2.57 -1.35 -0.28; Bi -3.24 -1.56 -0.60; Bi 0.48 3.78 -1.08; W 0.49 -0.23 -3.98"}, "rearranged structure": {"energy_over_the_lowest_site_eV": -4.128, "nearest_neighbours_A": "1 W at 2.64, 1 W at 2.65, 1 W at 2.67, 1 W at 2.70, 1 W at 2.77, 1 Bi at 2.90, 1 W at 3.03, 2 W at 3.14", "height_over_the_clean_slab's_outermost_atom_A": -1.13, "most_displaced_atom_of_the_slab": "W, by 2.75 Å, with its neighbours 1 W at 2.65, 1 W at 2.66, 1 W at 2.71, 1 W at 2.72, 1 W at 2.78, 1 Bi at 2.82, 1 Bi at 2.91, 1 W at 3.06, 2 W at 3.12 Å", "adatom's_Bader_charge_e": -0.02, "adatom's_Hirshfeld_moment_muB": 0.0, "change_in_the_work_function_eV": 0.06, "atoms_around_the_adatom_A": "W 0.00 0.00 0.00; W -0.84 -1.31 -2.14; W -2.64 -0.02 0.08; W 1.03 1.25 -2.13; W -0.78 2.58 -0.01; W 0.96 -2.60 0.00; Bi 2.78 -0.06 0.80; W -1.73 1.27 -2.14; W -1.77 -2.59 -0.01; W 1.90 -1.32 -2.13; W 1.93 2.60 -0.03"}}, "clean_surface": {"work_function_eV": {"r²SCAN+rVV10": 4.3, "PBEsol": 4.23, "RPBE": 4.03}}, "free_atom": {"moment_muB": {"r²SCAN+rVV10": 6.0, "PBEsol": 6.0, "RPBE": 6.0}, "note": "Each is that method's lowest state, while the real atom has 4 unpaired electrons (by ASE's table)."}, "notes_on_the_results": {"doubts": ["The search met a structure in which the atom has gone beneath the surface, or displaced or reacted with its atoms, and which is 4.13 eV lower in r²SCAN+rVV10. So any barriers are those of a metastable adatom, and the barrier to that structure, which wasn't calculated, may be lower.", "In r²SCAN+rVV10 a path between sites that is lower than the hop leads down into a rearranged structure, on the corrected potential. It wasn't counted as a hop, so the atom may well sink or react before it hops, and no rates are given."]}, "run_times": ["r²SCAN+rVV10 relaxation of a bulk metal in the DFT code (1 atoms): 9 s on 8 vCPUs (AMD EPYC).", "r²SCAN+rVV10 relaxation of a clean slab (64 atoms): 387 s on 16 vCPUs (AMD EPYC).", "search for sites and paths on the learned potential PET-MAD-S v1.6.0 (65 atoms): 644 s on 8 vCPUs (AMD EPYC).", "r²SCAN+rVV10 single points that steer the search in the DFT code, 12 runs (65 atoms): 224 to 934 s each on 16 vCPUs (AMD EPYC, Intel Xeon, Intel Xeon 6975P-C).", "search for sites and paths on the learned potential PET-MAD-S v1.6.0, corrected to the DFT points so far (65 atoms): 2,223 s on 8 vCPUs (AMD EPYC).", "search for sites and paths on the learned potential PET-MAD-S v1.6.0, corrected to the DFT points so far, 5 runs (65 atoms): 465 to 3,497 s each on 16 vCPUs (AMD EPYC, Intel Xeon).", "r²SCAN+rVV10 points that settle a minimum, and its search for lower states, in the DFT code, 4 runs (65 atoms): 730 to 1,008 s each on 16 vCPUs (AMD EPYC, Intel Xeon, Intel Xeon 6975P-C).", "r²SCAN+rVV10 points that settle a saddle, and its search for lower states, in the DFT code, 3 runs (65 atoms): 830 to 1,336 s each on 16 vCPUs (Intel Xeon).", "r²SCAN+rVV10 single point of a clean slab, with the search for lower states, in the DFT code (64 atoms): 433 s on 16 vCPUs (AMD EPYC).", "r²SCAN+rVV10 states of a free atom in the DFT code (1 atoms): 31 s on 8 vCPUs (AMD EPYC).", "PBEsol relaxation of a bulk metal in the DFT code (1 atoms): 8 s on 8 vCPUs (AMD EPYC).", "PBEsol relaxation of a clean slab, 2 runs (64 atoms): 39 to 393 s each on 16 vCPUs (Intel Xeon 6975P-C).", "PBEsol single point of a clean slab, with the search for lower states, in the DFT code (64 atoms): 290 s on 16 vCPUs (Intel Xeon 6975P-C).", "PBEsol states of a free atom in the DFT code (1 atoms): 13 s on 8 vCPUs (AMD EPYC).", "PBEsol points that settle a minimum, and its search for lower states, in the DFT code (65 atoms): 689 s on 16 vCPUs (Intel Xeon).", "PBEsol points that settle a saddle, and its search for lower states, in the DFT code (65 atoms): 1,523 s on 16 vCPUs (Intel Xeon).", "RPBE relaxation of a bulk metal in the DFT code (1 atoms): 7 s on 8 vCPUs (AMD EPYC).", "RPBE relaxation of a clean slab, 2 runs (64 atoms): 38 to 498 s each on 16 vCPUs (AMD EPYC 9755, Intel Xeon 6975P-C).", "RPBE single point of a clean slab, with the search for lower states, in the DFT code (64 atoms): 733 s on 16 vCPUs (Intel Xeon).", "RPBE states of a free atom in the DFT code (1 atoms): 13 s on 8 vCPUs (AMD EPYC).", "RPBE points that settle a minimum, and its search for lower states, in the DFT code (65 atoms): 1,532 s on 16 vCPUs (Intel Xeon).", "RPBE points that settle a saddle, and its search for lower states, in the DFT code (65 atoms): 773 s on 16 vCPUs (Intel Xeon)."]}